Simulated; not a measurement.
{"formula": "KAuH", "space_group": "C2/m", "property": "orbital make-up of the electronic states", "method": {"name": "r²SCAN, with Löwdin's projections of the states", "program": "our DFT code", "known_error": "In our tests on 61 crystals, our DFT code and VASP agreed within 0.05 eV on a centre and 1 point on a share nine times in ten, but another choice of orbitals often changes a share by 10 to 60% of itself, and typically moves a centre by 0.1 eV, or by 0.3 for an early metal's d and 0.7 for a metal's p."}, "notes": ["Our DFT code projects the states on free atoms' orbitals, made orthogonal by Löwdin's method, and our own script averages over energy, so counts and shares are approximate.", "A shell's centre is the mean energy of the middle 80% of its filled states, over all its element's atoms, and its marks are the means around their 10% and 90% points. Its count includes its share of the bonds, so a formally empty shell has one too.", "Energies are from the valence-band top, and states are counted down to −12 eV, or −17 for K 3p. A shell may have gaps between its marks, so its centre is a mean and needn't be a level. Weight in a distant band can pull a mark far out, and the centre too.", "The shares of the highest filled and the lowest empty state are means over any states that are degenerate with them. Those within 0.3 eV can differ, since a flatter band nearby can outweigh that state.", "These states are calculated without spin–orbit coupling, which would split Au 5d."], "caution": "Some of these results are doubtful; see the notes after them.", "structure": {"cell": {"a": 13.034, "b": 4.376, "c": 5.055, "beta": 90.39}, "sites": [["K", "4i", 0.1337, 0, 0.2871], ["Au", "4i", 0.4291, 0, 0.1828], ["H", "4i", 0.3344, 0, 0.4077]], "relaxed_in": "r²SCAN", "starting_structure": "a calculated one from the Alexandria database"}, "values": {"filled_shells": {"K 3p": {"electrons_per_atom": 6.0, "centre_eV": -13.83, "lower_mark_eV": -13.9, "upper_mark_eV": -13.8}, "Au 5d": {"electrons_per_atom": 9.8, "centre_eV": -2.98, "lower_mark_eV": -4.4, "upper_mark_eV": -2.2}, "H 1s": {"electrons_per_atom": 1.4, "centre_eV": -3.06, "lower_mark_eV": -6.1, "upper_mark_eV": -0.3}}, "shares_within_0.3_eV_of_the_valence_band_top_percent": {"H 1s": 59, "Au 5d": 8, "the rest": 33}, "shares_within_0.3_eV_of_the_conduction_band_bottom_percent": {"H 1s": 3, "Au 5d": 1, "the rest": 96}, "shares_of_the_highest_filled_state_percent": {"H 1s": 64, "Au 5d": 9, "the rest": 27}, "shares_of_the_lowest_empty_state_percent": {"the rest": 100}}, "ground_state": {"method": "r²SCAN", "program": "our DFT code", "energy_above_hull_meV_per_atom": 32, "magnetic_order": "none"}, "notes_on_the_results": {"notes": ["The highest energy at which K 3p holds most of the states is −13.70 eV, and the next band begins 7.30 eV above that.", "The rest of the states lies in shells that aren't named, such as most elements' outer s, or in no orbital, as between the atoms. At the conduction-band bottom it is so large that the named shells are a poor description. Most metals' empty p shells aren't projected on, so their neighbours' counts and shares take in part of that weight.", "The remaining notes are on the crystal's structure and ground state.", "At its size, the gap in r²SCAN is typically 20 to 40% too narrow, by our tests, and can be under half the real one."]}, "run_times": {"this_property": ["Our DFT code, r²SCAN single point with density of states (6 atoms, 180 k-points, 2,156-point k-mesh for the density of states): 10 s on 16 vCPUs (AMD EPYC)."]}}